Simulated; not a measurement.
{"formula": "RbSc(SeO3)2", "space_group": "P6_3mc", "property": "relaxed structure and ground state", "method": {"name": "r²SCANh", "program": "dft", "in_general": "The crystal is relaxed with density functional theory in a plane-wave PAW code, using r²SCANh, a hybrid of r²SCAN with a tenth of exact exchange, with spin. DFT starts from a learned potential's guess (PET-MAD or PET-OMat) where that lies near the starting structure, and from the starting structure too where the guess goes far. A few collinear magnetic orders are tried wherever a moment survives, and the relaxation keeps the starting symmetry unless such an order lowers it. All this is at 0 K, for perfectly ordered crystals, without zero-point energy, spin–orbit coupling, a Hubbard U or long-range dispersion forces. Here r²SCAN relaxes each crystal first and searches its magnetic orders. r²SCANh then relaxes it again on a coarser k-mesh, and its energy is corrected to the usual mesh by the change that r²SCAN shows between the two. That leaves an error of about 2 meV per atom in an insulator, and up to 20 in a metal. Where both functionals give a crystal no moments and a gap of over 0.15 eV, and r²SCAN shows that the coarser mesh displaces its structure, that is corrected in the same way."}, "values": {"volume_Å3_per_atom": 16.69, "density_g_per_cm3": 3.82, "formation_energy_eV_per_atom": -1.892, "band_gap_eV": 5.66, "least_direct_gap_eV": 5.66, "magnetic_order": "none"}, "structure": {"cell": {"a": 5.605, "c": 12.269}, "sites": [["Rb", "2b", "1/3", "2/3", 0], ["Sc", "2b", "1/3", "2/3", 0.3089], ["Se", "2a", 0, 0, 0.3437], ["Se", "2b", "1/3", "2/3", 0.653], ["O", "6c", 0.1555, 0.8445, 0.4075], ["O", "6c", 0.49, 0.51, 0.7119]], "relaxed_in": "r²SCANh", "starting_structure": "a measured one from the Crystallography Open Database", "before_relaxation": {"space_group": "P6_3mc", "cell": {"a": 5.593, "c": 12.233}, "sites": [["Rb", "2b", "1/3", "2/3", 0], ["Sc", "2b", "1/3", "2/3", 0.31], ["Se", "2a", 0, 0, 0.346], ["Se", "2b", "1/3", "2/3", 0.6551], ["O", "6c", 0.1559, 0.8441, 0.4097], ["O", "6c", 0.4894, 0.5106, 0.7129]]}}, "measured": ["Measured at 298 K: a = 5.593 Å and c = 12.233 Å (Song and Ok, Inorganic Chemistry, 2015; COD 4342920). The relaxed volume is 0.7% larger. In the measured cell, the relaxed fractional coordinates put every atom within 0.02 Å of its measured place."], "notes_on_the_results": {"notes": ["Relaxed RbSc(SeO₃)₂: space group P6_3mc, 20 atoms in the primitive cell, 16.69 Å³ per atom, 3.82 g/cm³", "Neighbours: Rb has 9 O (6 at 3.03 and 3 at 3.11 Å). Sc has 6 O (3 at 2.09 and 3 at 2.11 Å) [ScO₆ octahedron]. Se1 has 3 O at 1.70 Å [SeO₃ trigonal pyramid]. Se2 has 3 O at 1.68 Å [SeO₃ trigonal pyramid]. O1 has 1 Se at 1.70 Å, 1 Sc at 2.11 Å (Se–O–Sc 118°) and 2 Rb at 3.03 Å. O2 has 1 Se at 1.68 Å, 1 Sc at 2.09 Å (Se–O–Sc 171°) and 1 Rb at 3.11 Å. The shortest Rb–Sc distance is 3.79 Å.", "Formation energy: −1.892 eV per atom, from bcc Rb (space group Im-3m), hcp Sc (space group P6_3/mmc, ferromagnetic in the lowest state that our search found in r²SCANh, unlike the real metal; the moments lower it by about 75 meV per atom), trigonal Se (space group P3_121) and O₂ molecules.", "Magnetism: no moments.", "r²SCAN had relaxed the crystal to 16.78 Å³ per atom.", "Band gap (r²SCANh): 5.66 eV, direct, at Γ. The valence bands are as high at a point near k = (0.13, 0, 0), to within 0.01 eV. On this structure r²SCAN's gap is 4.75 eV, and its least direct gap is 4.77 eV. Here k is in the reciprocal axes of the conventional cell."]}, "run_times": {"this_calculation": ["r²SCAN single point, 4 runs (20 atoms): from 12 s to 17 s (both of those: 147 k-points) on 4 vCPUs, summing to 56 s.", "r²SCAN relaxation (20 atoms, 32 k-points, 5 steps): 11 s on 4 vCPUs (AMD EPYC).", "r²SCANh relaxation (20 atoms, 18 k-points, 6 steps): 44 s on 16 vCPUs (AMD EPYC).", "r²SCAN single point with band energies (20 atoms, 32 k-points, bands at 37 k-points): 23 s on 16 vCPUs (Intel Xeon).", "r²SCAN single point with band energies (20 atoms, 32 k-points, bands at 13 k-points): 12 s on 4 vCPUs (Intel Xeon).", "r²SCANh single point with band energies (20 atoms, 32 k-points, bands at 1 k-point): 38 s on 16 vCPUs (AMD EPYC).", "Together these used 33 vCPU-minutes."]}}